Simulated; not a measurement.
{"formula": "HgCdS2", "space_group": "Pnma", "property": "Bader charges", "method": {"name": "r²SCAN+rVV10, with Bader's analysis of the density", "program": "our DFT code", "known_error": "In our tests on over 100 crystals, our DFT code's and VASP's mean charges of an element differed by 0.01 e in the median, and by about 0.3 e at most, in perchlorates, where our DFT code's match a calculation with all the electrons."}, "notes": ["Sites are numbered by element in the order of the structure's list, and are given only where an element's atoms differ by 0.05 e or more.", "A Bader charge is not an oxidation state: in a salt it's usually smaller, and in an alloy it also counts how the atoms share the space.", "Our own script averages the atoms' charges, and gives any maximum of the density on a bond between two like atoms of a non-metal or metalloid to those atoms.", "The values leave out spin–orbit coupling."], "caution": "The crystal's structure or ground state is in some doubt; see the notes after the results.", "values": {"mean_charges_e": {"Hg": 0.59, "Cd": 0.98, "S": -0.78}, "charges_of_unlike_sites_e": {"S1": -0.83, "S2": -0.73}, "mean_basin_volumes_Å3": {"Hg": 24.5, "Cd": 18.9, "S": 26.3}}, "structure": {"cell": {"a": 6.691, "b": 3.868, "c": 14.867}, "sites": [["Hg", "4c", 0.192, 0.25, 0.1699], ["Cd", "4c", 0.3253, 0.25, 0.9234], ["S", "4c", 0.2058, 0.25, 0.5614], ["S", "4c", 0.3078, 0.25, 0.3278]], "relaxed_in": "r²SCAN+rVV10", "starting_structure": "a calculated one from the Alexandria database"}, "ground_state": {"method": "r²SCAN+rVV10", "program": "our DFT code", "energy_above_hull_meV_per_atom": 92, "magnetic_order": "none"}, "notes_on_the_results": {"notes": ["The remaining notes are on the crystal's structure and ground state.", "Another structure of this formula, one built by analogy in space group P-4m2, lies 66 meV per atom below the crystal.", "In r²SCAN+rVV10, a gap as narrow as this crystal's is often half the real one, or less."]}, "run_times": {"this_property": ["Our DFT code, r²SCAN+rVV10 single point with Bader charges (16 atoms, 112 k-points): 17 s on 16 vCPUs (Intel Xeon)."]}}